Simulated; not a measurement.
{"material": "HfIr₃ on SiGe(110)", "family": "metallic compounds on silicon and germanium", "design": {"semiconductor": "SiGe", "face": "(110)", "contact": "HfIr3"}, "name": "HfIr₃ on SiGe(110)", "semiconductor": "SiGe", "semiconductor_face": "(110)", "contact": "HfIr3", "contact_structure": "relaxed from COD 1522740", "contact_space_group": "Pm-3m", "spin": "none, so any magnetic order is left out", "terminating_element": null, "segregated_element": null, "method": "Periodic cells of alternating semiconductor and contact, each with two interfaces and its own orientation of the contact, which takes the strain. The learned potential PET-MAD chose each cell's endings and arrangement. Our DFT code then relaxed all but the semiconductor's middle in r²SCAN (PAW, 480 eV). A barrier joins r²SCAN's Fermi level to the bulk's HSE06 band edges through the electrostatic potential in that middle, with spin–orbit coupling in the valence edge. It and the interface energy are means of the cell's two interfaces. The interface energy is against the bulk semiconductor and the strained contact, whose strain energy is the learned potential's, at the chemical potentials given, and against the pure element for any added atoms. A relaxation has settled once its forces are under 0.12 eV/Å and the next step promises under 0.03 eV, or once they are under 0.35 eV/Å and two steps have gained under 0.03 eV.", "check_against_measurements": {"summary": "This method failed its comparison with measurements on such contacts. Against published barriers of 12 compound contacts on Si and Ge, half of them sputtered nitrides and most with one reading, it was 0.30 eV off (root mean square). The difference between two contacts was 0.36 eV off, which is worse than the 0.26 eV of predicting none, and had the right sign in only 7 of 18 pairs that differ by 0.2 eV or more. Three of the nitrides, including the worst miss, had an amorphous layer at the interface, which the calculation lacks, but it fails without them too. SiGe and interface energies are unchecked. So these values are this method's, and aren't known to be a real contact's.", "properties": {}}, "notes": ["every interface is clean and at 0 K; the search lets the outer 3 to 4 Å of each crystal mix, which for a reactive metal can take up most or all of the contact, as that may be only 11 Å thick", "the search is short and can miss the lowest arrangement, and the barriers have no image lowering or band bending", "the k-mesh is shifted to leave out the zone's centre, so states at a band's very edge aren't sampled; a negative barrier means that the Fermi level lies in the band, and its size is rough", "VASP supplied the band edges' small steps from the k-mesh to the true extrema, and the spin–orbit shift", "SiGe is an ordered crystal, which stands for the alloy with equal parts"], "caution": "Some of these results are doubtful; see the notes after them.", "electron_barrier_eV": 0.73, "hole_barrier_eV": 0.3, "hse06_band_gap_eV": 1.03, "interface_energy_J_per_m2": -0.02, "values_are": "means over the cells", "cells_without_a_result": 0, "barrier_standard_error_eV": 0.15, "barrier_standard_error_is": "from these cells' scatter", "chemical_potentials_against_the_elements_eV": {"Si": 0.01, "Ge": 0.01, "Hf": -1.71, "Ir": -0.56}, "cells": [{"contact_face": "(110)", "contact_strains_percent": [-0.5, -0.5], "area_angstrom2": 43.5, "formula": "Ge26Hf10Ir28Si26", "electron_barrier_eV": 0.58, "hole_barrier_eV": 0.45, "interface_energy_J_per_m2": -0.13, "k_mesh": [4, 4, 1], "largest_force_eV_per_angstrom": 0.057, "relaxation_settled": true, "thickest_mixed_layer_angstrom": 0.4, "contact_atoms": 38, "contact_atoms_over_3.6_angstrom_from_the_semiconductors": 20, "structure_from_the_learned_potential": {"lattice_angstrom": [[3.921, 5.545, 0.0], [-3.921, 5.545, 0.0], [-0.019, -1.402, 38.262]], "species": ["Hf", "Hf", "Ir", "Ir", "Ir", "Ir", "Ir", "Ir", "Hf", "Hf", "Ir", "Ir", "Ge", "Ge", "Ge", "Ge", "Si", "Si", "Si", "Si", "Ge", "Ge", "Ge", "Ge", "Si", "Si", "Si", "Si", "Ge", "Ge", "Si", "Si", "Ge", "Ge", "Si", "Si", "Ge", "Ge", "Si", "Si", "Ge", "Ge", "Si", "Si", "Ge", "Ge", "Si", "Si", "Ge", "Ge", "Si", "Si", "Ge", "Ge", "Si", "Si", "Ge", "Ge", "Ge", "Ge", "Si", "Si", "Ir", "Ir", "Si", "Si", "Ir", "Ir", "Hf", "Hf", "Ir", "Ir", "Ir", "Ir", "Ir", "Ir", "Hf", "Hf", "Ir", "Ir", "Ir", "Ir", "Hf", "Hf", "Ir", "Ir", "Ir", "Ir", "Ir", "Ir"], "cartesian_positions_angstrom": [[0.007, 5.455, -17.131], [0.007, 10.999, -17.13], [0.011, 8.216, -17.095], [0.011, 2.671, -17.095], [-1.952, 4.09, -15.72], [1.968, 4.09, -15.72], [-1.951, 6.859, -15.713], [1.969, 6.859, -15.713], [0.008, 8.288, -14.402], [0.008, 2.744, -14.402], [0.007, 5.445, -14.155], [0.007, 10.99, -14.155], [-1.953, 6.432, -13.209], [1.968, 6.432, -13.209], [0.01, 9.788, -11.918], [0.01, 4.243, -11.918], [1.968, 2.797, -11.724], [-1.953, 2.797, -11.724], [0.008, 5.536, -9.859], [0.008, 11.081, -9.859], [-1.951, 6.933, -9.782], [1.969, 6.933, -9.782], [0.006, 4.158, -7.873], [0.006, 9.703, -7.873], [1.965, 8.317, -7.83], [-1.956, 8.317, -7.83], [-3.919, 5.542, -5.895], [0.002, 5.542, -5.895], [-1.957, 6.929, -5.876], [1.964, 6.929, -5.876], [-1.96, 8.317, -3.921], [-1.96, 2.772, -3.921], [0.0, 9.703, -3.921], [0.0, 4.158, -3.921], [0.0, 0.0, -1.96], [0.0, 5.545, -1.96], [-1.96, 6.931, -1.96], [1.96, 6.931, -1.96], [-1.96, 8.317, 0.0], [-1.96, 2.772, 0.0], [0.0, 9.703, 0.0], [0.0, 4.158, 0.0], [-3.921, 5.545, 1.96], [0.0, 5.545, 1.96], [-1.96, 6.931, 1.96], [1.96, 6.931, 1.96], [1.96, 2.772, 3.921], [-1.96, 2.772, 3.921], [0.0, 9.703, 3.921], [0.0, 4.158, 3.921], [-3.924, 5.579, 5.876], [-0.004, 5.486, 5.946], [-1.936, 6.91, 5.857], [1.931, 6.909, 5.857], [2.007, 2.796, 7.762], [-2.015, 2.794, 7.763], [-0.003, 9.794, 7.844], [-0.004, 4.062, 7.935], [-1.29, 7.308, 9.79], [1.293, 7.305, 9.793], [-0.009, 10.763, 10.133], [-0.011, 4.968, 10.204], [1.974, 5.483, 11.314], [-1.993, 5.492, 11.314], [-2.013, 3.109, 11.692], [1.997, 3.099, 11.694], [-0.009, 3.991, 12.582], [-0.008, 9.601, 12.712], [-0.011, 1.273, 12.853], [-0.006, 6.811, 12.865], [-1.953, 5.444, 14.14], [1.937, 5.443, 14.142], [-1.967, 8.21, 14.169], [1.948, 8.21, 14.169], [-0.007, 1.279, 15.541], [-0.007, 6.829, 15.547], [-0.011, 4.051, 15.574], [-0.011, 9.598, 15.583], [1.948, 5.43, 16.953], [-1.966, 5.43, 16.952], [-1.972, 8.2, 16.962], [1.954, 8.2, 16.962], [-0.012, 1.275, 18.351], [-0.012, 6.822, 18.354], [-0.007, 4.049, 18.353], [-0.007, 9.593, 18.356], [-1.97, 8.202, 19.76], [1.951, 8.202, 19.76], [-1.97, 5.435, 19.747], [1.951, 5.435, 19.747]]}, "structure_relaxed_in_r2scan": {"lattice_angstrom": [[3.921, 5.545, 0.0], [-3.921, 5.545, 0.0], [-0.015, -1.395, 38.233]], "species": ["Hf", "Hf", "Ir", "Ir", "Ir", "Ir", "Ir", "Ir", "Hf", "Hf", "Ir", "Ir", "Ge", "Ge", "Ge", "Ge", "Si", "Si", "Si", "Si", "Ge", "Ge", "Ge", "Ge", "Si", "Si", "Si", "Si", "Ge", "Ge", "Si", "Si", "Ge", "Ge", "Si", "Si", "Ge", "Ge", "Si", "Si", "Ge", "Ge", "Si", "Si", "Ge", "Ge", "Si", "Si", "Ge", "Ge", "Si", "Si", "Ge", "Ge", "Si", "Si", "Ge", "Ge", "Ge", "Ge", "Si", "Si", "Ir", "Ir", "Si", "Si", "Ir", "Ir", "Hf", "Hf", "Ir", "Ir", "Ir", "Ir", "Ir", "Ir", "Hf", "Hf", "Ir", "Ir", "Ir", "Ir", "Hf", "Hf", "Ir", "Ir", "Ir", "Ir", "Ir", "Ir"], "cartesian_positions_angstrom": [[0.008, 5.436, -17.096], [0.008, 10.98, -17.094], [0.007, 8.204, -17.076], [0.008, 2.661, -17.076], [-1.952, 4.083, -15.698], [1.967, 4.083, -15.698], [-1.952, 6.853, -15.692], [1.968, 6.853, -15.692], [0.008, 8.284, -14.378], [0.008, 2.739, -14.378], [0.008, 5.445, -14.168], [0.008, 10.99, -14.168], [-1.952, 6.447, -13.216], [1.968, 6.447, -13.216], [0.006, 9.804, -11.898], [0.006, 4.26, -11.898], [1.966, 2.805, -11.708], [-1.953, 2.805, -11.708], [0.005, 5.547, -9.844], [0.005, 11.091, -9.844], [-1.955, 6.942, -9.769], [1.966, 6.942, -9.769], [0.004, 4.16, -7.87], [0.004, 9.704, -7.871], [1.964, 8.316, -7.818], [-1.957, 8.316, -7.818], [-3.918, 5.538, -5.895], [0.002, 5.539, -5.894], [-1.958, 6.931, -5.872], [1.963, 6.931, -5.872], [-1.96, 8.317, -3.921], [-1.96, 2.772, -3.921], [0.0, 9.703, -3.921], [0.0, 4.158, -3.921], [0.0, 0.0, -1.96], [0.0, 5.545, -1.96], [-1.96, 6.931, -1.96], [1.96, 6.931, -1.96], [-1.96, 8.317, 0.0], [-1.96, 2.772, 0.0], [0.0, 9.703, 0.0], [0.0, 4.158, 0.0], [-3.921, 5.545, 1.96], [0.0, 5.545, 1.96], [-1.96, 6.931, 1.96], [1.96, 6.931, 1.96], [1.96, 2.772, 3.921], [-1.96, 2.772, 3.921], [0.0, 9.703, 3.921], [0.0, 4.158, 3.921], [-3.923, 5.587, 5.857], [-0.003, 5.5, 5.933], [-1.94, 6.916, 5.849], [1.935, 6.915, 5.849], [2.001, 2.791, 7.757], [-2.008, 2.789, 7.758], [-0.003, 9.795, 7.818], [-0.004, 4.076, 7.927], [-1.285, 7.286, 9.781], [1.279, 7.286, 9.784], [-0.006, 10.805, 10.07], [-0.007, 4.948, 10.19], [1.994, 5.454, 11.27], [-2.006, 5.46, 11.271], [-2.023, 3.107, 11.698], [2.009, 3.101, 11.698], [-0.007, 4.007, 12.576], [-0.007, 9.616, 12.736], [-0.008, 1.266, 12.831], [-0.005, 6.808, 12.868], [-1.95, 5.429, 14.113], [1.936, 5.429, 14.113], [-1.972, 8.199, 14.139], [1.957, 8.2, 14.139], [-0.008, 1.278, 15.536], [-0.008, 6.825, 15.545], [-0.007, 4.049, 15.573], [-0.007, 9.594, 15.578], [1.955, 5.437, 16.941], [-1.97, 5.437, 16.941], [-1.966, 8.208, 16.953], [1.951, 8.208, 16.953], [-0.008, 1.275, 18.348], [-0.007, 6.818, 18.356], [-0.008, 4.048, 18.347], [-0.008, 9.592, 18.35], [-1.968, 8.2, 19.746], [1.952, 8.2, 19.746], [-1.97, 5.412, 19.726], [1.954, 5.412, 19.726]]}}, {"contact_face": "(110)", "contact_strains_percent": [-0.5, -0.5], "area_angstrom2": 65.2, "formula": "Ge36Hf15Ir42Si40", "electron_barrier_eV": 0.89, "hole_barrier_eV": 0.15, "interface_energy_J_per_m2": 0.08, "rough_electron_barriers_at_the_semiconductors_upper_and_lower_faces_from_the_field_in_its_middle_eV": [0.67, 1.11], "depth_of_the_deepest_atom_whose_bonding_differs_from_the_bulks_angstrom": 3.7, "k_mesh": [4, 4, 1], "largest_force_eV_per_angstrom": 0.098, "relaxation_settled": true, "thickest_mixed_layer_angstrom": 2.0, "contact_atoms": 57, "contact_atoms_over_3.6_angstrom_from_the_semiconductors": 29, "structure_from_the_learned_potential": {"lattice_angstrom": [[3.921, 5.545, 0.0], [-7.841, 5.545, 0.0], [3.395, -2.631, 37.564]], "species": ["Hf", "Hf", "Hf", "Ir", "Ir", "Ir", "Ir", "Ir", "Ir", "Ir", "Ir", "Ir", "Hf", "Hf", "Hf", "Ir", "Ir", "Ir", "Si", "Si", "Si", "Si", "Si", "Ir", "Ge", "Ge", "Si", "Si", "Ge", "Ge", "Si", "Ge", "Si", "Ge", "Si", "Si", "Si", "Si", "Ge", "Ge", "Ge", "Si", "Si", "Si", "Ge", "Ge", "Ge", "Si", "Si", "Si", "Ge", "Ge", "Ge", "Si", "Si", "Si", "Ge", "Ge", "Ge", "Si", "Si", "Si", "Ge", "Ge", "Ge", "Si", "Si", "Si", "Ge", "Ge", "Ge", "Si", "Si", "Si", "Ge", "Ge", "Ge", "Ge", "Si", "Ge", "Si", "Si", "Ge", "Si", "Ge", "Ge", "Si", "Ge", "Si", "Ge", "Ir", "Ge", "Ir", "Ir", "Ge", "Si", "Si", "Ir", "Ir", "Si", "Hf", "Hf", "Hf", "Ir", "Ir", "Ir", "Ir", "Ir", "Ir", "Ir", "Ir", "Ir", "Hf", "Hf", "Hf", "Ir", "Ir", "Ir", "Ir", "Ir", "Ir", "Hf", "Hf", "Hf", "Ir", "Ir", "Ir", "Ir", "Ir", "Ir", "Ir", "Ir", "Ir"], "cartesian_positions_angstrom": [[0.178, 4.214, -15.611], [-6.364, 6.045, -15.62], [-1.143, 7.887, -15.602], [2.786, 5.136, -15.598], [-3.744, 6.951, -15.568], [-2.446, 3.285, -15.568], [-5.706, 8.354, -14.21], [-0.513, 1.936, -14.202], [-3.086, 9.266, -14.196], [-4.397, 4.623, -14.17], [0.814, 6.545, -14.156], [-1.785, 5.558, -14.153], [2.807, 5.15, -12.951], [-3.746, 6.934, -12.906], [-2.468, 3.277, -12.848], [-6.381, 6.099, -12.786], [0.249, 4.199, -12.586], [-1.134, 7.826, -12.503], [-0.145, 2.045, -11.744], [-4.973, 4.507, -11.719], [0.601, 6.39, -11.655], [-1.585, 5.513, -11.635], [-5.704, 8.383, -11.562], [-3.34, 9.278, -11.428], [-2.472, 7.458, -10.05], [-1.71, 1.396, -9.938], [-4.059, 5.598, -9.831], [-3.865, 10.817, -9.752], [-6.036, 6.967, -9.536], [0.008, 4.416, -8.106], [-1.832, 2.823, -7.929], [-3.861, 4.137, -7.918], [-1.942, 8.323, -7.834], [-3.939, 9.666, -7.678], [1.843, 2.904, -7.697], [-3.91, 5.532, -5.92], [-7.861, 5.587, -5.824], [0.005, 5.486, -5.943], [-1.923, 6.9, -5.885], [-5.887, 6.927, -5.856], [1.933, 6.955, -5.928], [-1.96, 8.317, -3.921], [-5.881, 8.317, -3.921], [-1.96, 2.772, -3.921], [-3.921, 4.158, -3.921], [-3.921, 9.703, -3.921], [0.0, 4.158, -3.921], [-3.921, 5.545, -1.96], [0.0, 0.0, -1.96], [0.0, 5.545, -1.96], [-1.96, 6.931, -1.96], [-5.881, 6.931, -1.96], [1.96, 6.931, -1.96], [-1.96, 8.317, 0.0], [-5.881, 8.317, 0.0], [-1.96, 2.772, 0.0], [-3.921, 4.158, 0.0], [-3.921, 9.703, 0.0], [0.0, 4.158, 0.0], [-3.921, 5.545, 1.96], [-7.841, 5.545, 1.96], [0.0, 5.545, 1.96], [-1.96, 6.931, 1.96], [-5.881, 6.931, 1.96], [1.96, 6.931, 1.96], [-1.96, 8.317, 3.921], [1.96, 2.772, 3.921], [-1.96, 2.772, 3.921], [-3.921, 4.158, 3.921], [-3.921, 9.703, 3.921], [0.0, 4.158, 3.921], [-3.889, 5.577, 5.874], [-7.856, 5.574, 5.812], [-0.026, 5.486, 5.975], [-1.922, 6.949, 5.92], [-5.881, 6.919, 5.856], [1.922, 6.911, 5.892], [-3.922, 9.667, 7.674], [1.92, 2.807, 7.755], [-3.847, 4.221, 7.836], [-1.917, 8.402, 7.868], [-2.007, 2.678, 7.914], [-0.061, 4.122, 8.008], [3.906, 5.602, 9.486], [-6.115, 7.21, 9.835], [1.832, 6.716, 9.828], [-3.408, 5.252, 9.986], [-2.088, 7.783, 10.2], [0.197, 4.833, 10.417], [-4.384, 9.758, 11.329], [-4.195, 7.117, 11.39], [-4.808, 4.15, 11.503], [-1.653, 5.836, 11.558], [1.235, 3.088, 11.778], [-1.114, 2.019, 12.046], [0.445, 6.695, 12.57], [-3.685, 5.728, 13.253], [-3.009, 3.392, 13.319], [2.336, 5.294, 13.364], [-4.694, 8.338, 13.387], [-6.756, 6.177, 13.555], [-1.822, 8.005, 13.576], [-0.394, 4.312, 13.625], [-1.012, 1.997, 14.947], [0.28, 6.652, 14.969], [1.532, 2.935, 14.994], [-4.936, 4.76, 15.013], [-3.571, 9.474, 15.043], [-2.268, 5.723, 15.074], [-6.878, 6.213, 16.327], [-1.651, 8.013, 16.352], [-0.35, 4.347, 16.384], [-2.952, 3.386, 16.388], [2.251, 5.28, 16.388], [-4.276, 7.118, 16.405], [-3.62, 9.43, 17.789], [-1.001, 2.028, 17.765], [-2.318, 5.719, 17.805], [1.619, 2.963, 17.775], [0.303, 6.645, 17.801], [-4.92, 4.802, 17.777], [-0.355, 4.333, 19.18], [-1.659, 8.043, 19.17], [-6.888, 6.194, 19.169], [2.263, 5.257, 19.176], [-2.969, 3.417, 19.172], [-4.268, 7.116, 19.16], [1.61, 2.948, 20.574], [0.305, 6.644, 20.576], [-4.928, 4.816, 20.567], [-1.002, 2.021, 20.568], [-2.306, 5.732, 20.584], [-3.614, 9.43, 20.586]]}, "structure_relaxed_in_r2scan": {"lattice_angstrom": [[3.921, 5.545, 0.0], [-7.841, 5.545, 0.0], [3.427, -2.629, 37.515]], "species": ["Hf", "Hf", "Hf", "Ir", "Ir", "Ir", "Ir", "Ir", "Ir", "Ir", "Ir", "Ir", "Hf", "Hf", "Hf", "Ir", "Ir", "Ir", "Si", "Si", "Si", "Si", "Si", "Ir", "Ge", "Ge", "Si", "Si", "Ge", "Ge", "Si", "Ge", "Si", "Ge", "Si", "Si", "Si", "Si", "Ge", "Ge", "Ge", "Si", "Si", "Si", "Ge", "Ge", "Ge", "Si", "Si", "Si", "Ge", "Ge", "Ge", "Si", "Si", "Si", "Ge", "Ge", "Ge", "Si", "Si", "Si", "Ge", "Ge", "Ge", "Si", "Si", "Si", "Ge", "Ge", "Ge", "Si", "Si", "Si", "Ge", "Ge", "Ge", "Ge", "Si", "Ge", "Si", "Si", "Ge", "Si", "Ge", "Ge", "Si", "Ge", "Si", "Ge", "Ir", "Ge", "Ir", "Ir", "Ge", "Si", "Si", "Ir", "Ir", "Si", "Hf", "Hf", "Hf", "Ir", "Ir", "Ir", "Ir", "Ir", "Ir", "Ir", "Ir", "Ir", "Hf", "Hf", "Hf", "Ir", "Ir", "Ir", "Ir", "Ir", "Ir", "Hf", "Hf", "Hf", "Ir", "Ir", "Ir", "Ir", "Ir", "Ir", "Ir", "Ir", "Ir"], "cartesian_positions_angstrom": [[0.152, 4.218, -15.584], [-6.394, 6.051, -15.592], [-1.175, 7.879, -15.581], [2.76, 5.14, -15.57], [-3.775, 6.951, -15.551], [-2.486, 3.283, -15.533], [-5.729, 8.361, -14.168], [-0.543, 1.934, -14.17], [-3.122, 9.276, -14.159], [-4.437, 4.616, -14.127], [0.784, 6.549, -14.107], [-1.811, 5.553, -14.107], [2.783, 5.16, -12.912], [-3.787, 6.934, -12.9], [-2.499, 3.279, -12.819], [-6.415, 6.107, -12.738], [0.219, 4.202, -12.576], [-1.168, 7.799, -12.453], [-0.18, 2.049, -11.749], [-4.988, 4.502, -11.701], [0.598, 6.385, -11.62], [-1.601, 5.513, -11.622], [-5.72, 8.381, -11.551], [-3.344, 9.289, -11.418], [-2.516, 7.478, -10.017], [-1.71, 1.363, -9.913], [-4.017, 5.562, -9.822], [-3.847, 10.823, -9.726], [-6.006, 6.95, -9.504], [0.01, 4.434, -8.1], [-1.818, 2.83, -7.912], [-3.846, 4.121, -7.892], [-1.924, 8.308, -7.81], [-3.926, 9.649, -7.667], [1.839, 2.922, -7.68], [-3.906, 5.533, -5.91], [-7.85, 5.58, -5.822], [0.014, 5.49, -5.928], [-1.917, 6.89, -5.869], [-5.879, 6.921, -5.854], [1.942, 6.946, -5.922], [-1.96, 8.317, -3.921], [-5.881, 8.317, -3.921], [-1.96, 2.772, -3.921], [-3.921, 4.158, -3.921], [-3.921, 9.703, -3.921], [0.0, 4.158, -3.921], [-3.921, 5.545, -1.96], [0.0, 0.0, -1.96], [0.0, 5.545, -1.96], [-1.96, 6.931, -1.96], [-5.881, 6.931, -1.96], [1.96, 6.931, -1.96], [-1.96, 8.317, 0.0], [-5.881, 8.317, 0.0], [-1.96, 2.772, 0.0], [-3.921, 4.158, 0.0], [-3.921, 9.703, 0.0], [0.0, 4.158, 0.0], [-3.921, 5.545, 1.96], [-7.841, 5.545, 1.96], [0.0, 5.545, 1.96], [-1.96, 6.931, 1.96], [-5.881, 6.931, 1.96], [1.96, 6.931, 1.96], [-1.96, 8.317, 3.921], [1.96, 2.772, 3.921], [-1.96, 2.772, 3.921], [-3.921, 4.158, 3.921], [-3.921, 9.703, 3.921], [0.0, 4.158, 3.921], [-3.892, 5.59, 5.855], [-7.851, 5.565, 5.81], [-0.015, 5.493, 5.965], [-1.914, 6.95, 5.92], [-5.885, 6.923, 5.856], [1.933, 6.915, 5.888], [-3.915, 9.656, 7.667], [1.93, 2.793, 7.764], [-3.816, 4.243, 7.816], [-1.892, 8.402, 7.882], [-1.974, 2.697, 7.884], [-0.038, 4.149, 8.02], [3.895, 5.618, 9.451], [-6.109, 7.191, 9.83], [1.824, 6.747, 9.813], [-3.405, 5.347, 9.918], [-2.083, 7.737, 10.224], [0.191, 4.843, 10.43], [-4.469, 9.781, 11.267], [-4.183, 7.133, 11.392], [-4.481, 3.901, 11.35], [-1.683, 5.809, 11.677], [1.238, 3.072, 11.777], [-1.121, 2.025, 12.019], [0.444, 6.68, 12.581], [-3.845, 5.68, 13.199], [-3.003, 3.374, 13.315], [2.317, 5.298, 13.325], [-4.691, 8.386, 13.348], [-6.791, 6.203, 13.601], [-1.864, 8.036, 13.548], [-0.376, 4.289, 13.595], [-1.028, 2.001, 14.914], [0.289, 6.655, 14.94], [1.552, 2.968, 14.969], [-4.958, 4.751, 14.987], [-3.592, 9.482, 15.012], [-2.292, 5.714, 14.931], [-6.875, 6.221, 16.326], [-1.656, 8.015, 16.308], [-0.364, 4.348, 16.345], [-2.96, 3.402, 16.375], [2.25, 5.287, 16.39], [-4.266, 7.11, 16.39], [-3.622, 9.436, 17.772], [-1.012, 2.036, 17.753], [-2.311, 5.722, 17.743], [1.61, 2.968, 17.754], [0.293, 6.655, 17.781], [-4.924, 4.8, 17.771], [-0.357, 4.337, 19.153], [-1.668, 8.039, 19.146], [-6.888, 6.197, 19.147], [2.259, 5.264, 19.162], [-2.974, 3.421, 19.15], [-4.276, 7.115, 19.15], [1.602, 2.948, 20.54], [0.298, 6.65, 20.538], [-4.939, 4.814, 20.533], [-1.001, 2.023, 20.537], [-2.31, 5.734, 20.536], [-3.612, 9.436, 20.54]]}}], "notes_on_the_results": {"notes": ["the chemical potentials given are in the middle of the range that the two crystals allow; the search could add or remove atoms at those, as if from a reservoir, and the interface energy includes what that gained; had the two crystals been their only source, with pure elements left over, the same cells would give about 0.2 J/m², or less if those elements reacted in turn", "at hole barriers under 0.13 eV the Fermi level is inside r²SCAN's own valence band, whose holes may hold the barrier up", "in 1 of its 2 cells the two crystals have mixed, so the interface isn't abrupt: the barrier there is that of the mixed layer found, and not of the contact's own crystal and face, and the interface energy includes the heat of that reaction, as far as this thin cell and short search let it go"]}, "run_times": ["structure search with the learned potential PET-MAD, 3 runs (90 to 138 atoms): 554 to 901 s each on 16 vCPUs (AMD EPYC).", "r²SCAN relaxation in our DFT code, 2 runs (90 to 133 atoms): 56 to 173 s each on 16 vCPUs (AMD EPYC).", "r²SCAN single point in our DFT code (90 atoms): 180 s on 16 vCPUs (AMD EPYC).", "r²SCAN single point in our DFT code (133 atoms): 614 s on 16 vCPUs (Intel Xeon)."]}